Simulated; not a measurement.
{"formula": "Hf2MoCr3", "space_group": "R-3m", "property": "Bader charges", "method": {"name": "r²SCAN, with Bader's analysis of the density", "program": "our DFT code", "known_error": "In our tests on over 100 crystals, our DFT code's and VASP's mean charges of an element differed by 0.01 e in the median, and by about 0.3 e at most, in perchlorates, where our DFT code's match a calculation with all the electrons."}, "notes": ["A Bader charge is not an oxidation state: in a salt it's usually smaller, and in an alloy it also counts how the atoms share the space.", "Our own script averages the atoms' charges, and gives any maximum of the density on a bond between two like atoms of a non-metal or metalloid to those atoms.", "Electrons between the atoms, as in an electride, count as an atom's unless the density has a maximum there.", "The values leave out spin–orbit coupling.", "The remaining notes are on the crystal's structure and ground state.", "r²SCAN puts the magnetic metals Cr, Fe and Co too low in energy beside many of their compounds, so one that has been made can seem unstable, most of all where that element is among its competing phases.", "r²SCAN can give a metal moments that are too large, or that the real one lacks, and can choose the wrong order."], "caution": "The crystal's structure or ground state is in some doubt; see the notes after the results.", "values": {"mean_charges_e": {"Hf": 1.25, "Mo": -1.21, "Cr": -0.43}, "mean_basin_volumes_Å3": {"Hf": 14.9, "Mo": 20.5, "Cr": 15.0}}, "structure": {"cell": {"a": 5.129, "c": 12.561}, "sites": [["Hf", "6c", 0, 0, 0.3756], ["Mo", "3a", 0, 0, 0], ["Cr", "9d", 0.5, 0, 0.5]], "relaxed_in": "r²SCAN", "starting_structure": "a calculated one from the Alexandria database"}, "ground_state": {"method": "r²SCAN", "program": "our DFT code", "energy_above_hull_meV_per_atom": 83, "magnetic_order": "antiferromagnetic"}, "notes_on_the_results": {"notes": ["The remaining notes are on the crystal's structure and ground state.", "In its magnetic order, a distortion strains the crystal by up to 1.8% and shifts atoms by up to 0.01 Å, which is averaged out in the structure that is given."]}, "run_times": {"this_property": ["Our DFT code, r²SCAN single point with Bader charges (12 atoms, 490 k-points, spin-polarised): 1.7 min on 16 vCPUs (AMD EPYC)."]}}